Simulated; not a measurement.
{"title": "Electromigration: the electrons' wind on Si as it jumps into a vacancy of HfSi2", "method": "Plane-wave PAW DFT, at 570 eV with a Fermi–Dirac smearing of 0.1 eV and no spin–orbit coupling, in a cell of 120 sites at the cold lattice. r²SCAN relaxed this named jump's ends, from shaken starts, and its path, by a nudged elastic band of five images that also tried three routes to the side, and searched its start and top for lower electronic states. Other routes through the crystal weren't searched here. On a spline through that band, and with no further relaxation, 7 images (half of them by symmetry) gave self-consistent Hamiltonians on 4×4×4 k-points, which the program projected on s, p and d orbitals on 2×2×2. The highest energy is that of a parabola through the top three. The wind is from our own script, and not from that program. It sets each Hamiltonian into the infinite crystal, solves for the scattered waves at the Fermi level (broadened by 0.06 eV) to all orders, fills them as a current would with one relaxation time for all, and sums their work on the atom and its yielding neighbours. Between images it interpolates the Hamiltonians by a cubic, and takes more points of that wherever the force peaks. PBEsol, RPBE and LAK take the same path, scaled to each one's own volume of the crystal, and start from the same spin state. This is a jump in the bulk, whereas atoms in a thin line mostly move along its boundaries and faces. LAK's energies aren't given.", "our tests": "From cells of 64 sites to ones of 108 or 125, r²SCAN's K changed by 1 to 11% for the own atoms of Al, Cu and Mo, by 9 µΩ·cm (over half of a value near zero) for Rh's, and by 40% for Ni in NiAl. From about 100 sites to twice as many, it changed by 7% for that jump and by 4% for one of Al in CuAl2. Twice as many images changed it by 2% or less for Mn in Cu and Nb in Al3Nb, by 3 and 12 µΩ·cm (17% and nearly all, of values near zero) for Ir in IrAl and Rh in RhSi, and by 6 to 48% for Co in Cu, Rh, Ir, W and Co2Si, whose electronic state seems to switch on the way. A band of 11 images changed it by at most 5% in five crooked jumps, and twice the broadening raised Mo's by 11%. On unrelaxed jumps in PBEsol, a rough second route through the program's own linear response gave the force at the top within about 15% in Cu and Al and 35% in Mo. The single relaxation time is untested, and matters most where electrons and holes nearly cancel.", "lab check": "This method missed its lab check. Against 14 firmly measured effective charges times resistivities, nearly all in noble or simple metals, the main method had the wrong sign in 1 (sodium, whose cold cell distorted), and erred by a factor of 1.7 on average, with a wrong sign counted as tenfold. Against 14 less certain ones it had the wrong sign in 4, and the factor was 3.3. In transition metals its sign was wrong in 3 of 4. Most measurements include the direct force, and laboratories differ severalfold. We found none for Ru, Mo, Rh, Ir, W or a compound.", "host": {"formula": "HfSi2", "structure": "C49", "space group": "Cmcm (63)", "a, b and c in r²SCAN, Å": [3.657, 14.595, 3.641]}, "jump": {"sites": "from the Si site 4c (number 2) to another", "length, Å": 2.39, "in units of a, b and c": [0.0, -0.11, -0.5], "its path, in r²SCAN": "With its copies this jump leads only along chains. By itself it then carries matter only that way, so K along the jump needn't be that of the drift."}, "result": {"about": "K is the current's work over the whole jump, divided by the jump's length, the charge e and the current density. It's negative where the atom is pushed along the electrons' flow, towards the anode, and K over the metal's resistivity is the wind's part of this jump's effective charge Z*. The field's direct force isn't in it. An element's measured Z* combines all the jumps that carry it through the crystal, and a solute's also has the flow of vacancies around it.", "the wind's coefficient K, in µΩ·cm, for a current along the jump": {"r²SCAN": -17, "PBEsol": -23, "RPBE": -24, "LAK": -19}, "K with the Fermi level 0.05 eV lower and higher, in r²SCAN": [-14, -20], "direction": "The direction is uncertain, as a value lies within 20 µΩ·cm of zero or changes sign with the Fermi level. K's real sign may be the opposite, since this method often had the wrong sign against the few, uncertain measurements in transition metals.", "K for other currents, over the jump's length in their direction, in r²SCAN": {"along b": -22, "along c": -14}, "the size of its mean force at 10 MA/cm², in r²SCAN, eV/µm": 0.017, "the highest energy over the start, with no current, eV": {"r²SCAN": 0.34, "PBEsol": 0.34, "RPBE": 0.31}, "rates": {"about": "The common logarithm of (kT/h) exp(−E/kT), per second, for this jump once the vacancy is there, with the highest energy as E. The prefactor is assumed, so it may be a power of ten or two off. In our tests, larger cells changed such barriers by up to 7%, or by up to about 2.5 powers of ten at 105 °C.", "105 °C": {"r²SCAN": 8.4, "PBEsol": 8.4, "RPBE": 8.8}, "400 °C": {"r²SCAN": 10.6, "PBEsol": 10.6, "RPBE": 10.8}}}, "along the path, in r²SCAN": {"the atom's progress along the jump at each image, Å": [0.34, 0.62, 0.91, 1.2, 1.49, 1.77, 2.05], "energy at each image, eV": [0.0, 0.09, 0.26, 0.34, 0.26, 0.09, 0.0], "K in each stretch between images, µΩ·cm": [-61, -28, 14, 14, -28, -61], "its nearest atoms in r²SCAN, Å": {"at the start": ["1 Si at 2.35", "2 Hf at 2.68", "2 Hf at 2.75"], "at the top": ["4 Hf at 2.62", "2 Si at 2.65"]}, "the whole defect's resistivity, µΩ·cm per at.%": {"by our script, with Ziman's formula, along the jump": {"at the start": 37.8, "at the middle image": 36.3}, "at the start, as a mean over directions": {"by that formula": 37.2, "by the program's own solver, in r²SCAN": 33.0}}}, "series": ["The electrons' wind on the host atoms in conductors for wiring"], "structures, in r²SCAN": {"crystal": {"primitive vectors, Å": [[0.0, 0.0, -3.6406], [-3.6569, 0.0, 0.0], [-1.8285, 7.2977, 0.0]], "atoms, Å": ["Hf -3.6569 1.5438 -2.7304", "Hf -1.8285 5.7539 -0.9101", "Si -1.8285 3.645 -2.7304", "Si -3.6569 3.6527 -0.9101", "Si -1.8285 0.7756 -0.9101", "Si -3.6569 6.5221 -2.7304"], "supercell, in primitive vectors": [[2, -3, 1], [-2, -3, 1], [-2, -2, -1]]}, "the jump's two sites, Å": [[-1.8285, 0.7756, -0.9101], [-1.8285, -0.7756, -2.7304]], "the atom and its nearest at the start, from its first site": ["Si 0 -0.287 -0.203", "Si 0 -1.505 1.808", "Hf 1.853 0.772 -1.821", "Hf -1.853 0.772 -1.82", "Hf -1.846 -2.311 0.031", "Hf 1.846 -2.312 0.031", "Hf 1.805 0.752 1.793", "Hf -1.804 0.751 1.793", "Si 0 -0.283 -3.442", "Si 0 2.863 -1.821", "Si 1.818 2.87 -0.005", "Si -1.819 2.87 -0.005", "Si 3.663 -0.004 0.008", "Si -3.663 -0.003 0.008", "Si 0.001 2.864 1.806", "Si 0 -0.001 3.645", "Si -0.001 -4.391 -0.008", "Si 3.617 -1.541 -1.821", "Si -3.617 -1.541 -1.821", "Si 3.66 -1.566 1.823", "Si -3.66 -1.565 1.823"], "the atom and its nearest at the top, from its first site": ["Si 0 -0.776 -0.91", "Hf 1.878 -2.339 0.028", "Hf -1.878 -2.338 0.028", "Hf 1.878 0.787 -1.848", "Hf -1.878 0.788 -1.848", "Si 0 -1.355 1.675", "Si 0 -0.196 -3.495", "Hf 1.834 -2.306 -3.633", "Hf -1.834 0.754 1.813", "Hf -1.835 -2.306 -3.633", "Hf 1.835 0.755 1.813", "Si -0.001 -4.417 0.005", "Si 0.001 2.865 -1.825", "Si 3.653 -1.544 -1.824", "Si -3.653 -1.544 -1.824", "Si -3.653 -0.007 0.003", "Si 3.653 -0.007 0.003", "Si -1.81 -4.405 -1.812", "Si 1.81 2.854 -0.008", "Si 1.812 -4.405 -1.812", "Si -1.812 2.854 -0.008"]}, "run_times": ["r²SCAN relaxation of the perfect crystal (6 atoms): 64 s on 8 vCPUs (AMD EPYC).", "r²SCAN relaxations and nudged elastic band in the DFT code (119 atoms): 4,346 s on 16 vCPUs (AMD EPYC).", "r²SCAN single points along a jump, with their models in local orbitals, in the DFT code (119 atoms): 2,433 s on 32 vCPUs (Intel Xeon).", "PBEsol stresses of the perfect crystal, for its volume, in the DFT code (6 atoms): 99 s on 8 vCPUs (AMD EPYC).", "PBEsol single points along a jump, with their models in local orbitals, in the DFT code (119 atoms): 1,218 s on 32 vCPUs (AMD EPYC).", "RPBE stresses of the perfect crystal, for its volume, in the DFT code (6 atoms): 98 s on 8 vCPUs (AMD EPYC).", "RPBE single points along a jump, with their models in local orbitals, in the DFT code (119 atoms): 1,266 s on 32 vCPUs (Intel Xeon).", "LAK stresses of the perfect crystal, for its volume, in the DFT code (6 atoms): 75 s on 8 vCPUs (AMD EPYC).", "LAK single points along a jump, with their models in local orbitals, in the DFT code (119 atoms): 1,047 s on 32 vCPUs (AMD EPYC).", "r²SCAN residual resistivity in the DFT code (119 atoms): 1,308 s on 16 vCPUs (Intel Xeon)."]}